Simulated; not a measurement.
{"fragment": "BH2Cl", "formula": "BH2Cl", "face": "Rh(100)", "about": "Part of a network of reactions for the thermal atomic layer deposition of Rh on itself. The slab was cut from the crystal at rev-vdW-DF2's lattice (a = 3.811 Å), and is 7.6 Å thick, with its lowest 60% of atoms held. In rev-vdW-DF2 its surface energy is 14% above that of the lowest face that was tried, (111). In rev-vdW-DF2's tests of this slab with Cl, CO and an adatom, a finer k-mesh than the energies' moved an energy of adsorption by up to 0.01 eV (0.6%), a wider cell (where the site was the same) by 0.007 eV (0.4%), and more held layers by 0.02 eV (1.1%), where the percentages are of those energies' mean size.", "method": "Plane-wave PAW DFT. rev-vdW-DF2 made the structures and vibrations, from starts that learned potentials proposed, and r²SCAN+rVV10, optB88-vdW and RPBE are single points on those structures. optB88-vdW is close kin to rev-vdW-DF2, so their agreement shows little, and RPBE has no dispersion, so it binds large fragments too weakly. A star marks what is adsorbed. Each fragment is alone in its cell on a clean face, where a film that grows is crowded and rough. Energies are electronic, with no zero-point energy unless they say so. The slab is Rh80, with its lowest 48 atoms held, in a cell of 1.16 nm² by 22.5 Å, with a dipole correction. Its k-mesh is 2×2 shifted for structures and 3×3 for energies, which are extrapolated from a Gaussian smearing of 0.2 eV. Each energy had a search for lower electronic states. rev-vdW-DF2's also tested for a magnet, and the other methods have spin only where it found one. Free molecules and solids were relaxed in rev-vdW-DF2 too, in cells and meshes of their own, and each method has one cutoff for them and the slab. Atoms count as bonded within 1.22 times the sum of their covalent radii plus 0.1 Å, and hollows of different stacking aren't told apart. Wavenumbers are with the slab held still, so by the reduced mass the stretch of a bond to one of its atoms is too low, by up to about half where that atom is much the lighter.", "search": "The learned potential PET-MAD relaxed 40 starts, which were made by docking it at random sites. It then tried 16 changes to the lowest. Another learned potential relaxed 96 more starts. DFT relaxed 3 of the proposed structures.", "known_errors": ["Against 9 binding energies of H, O and small molecules on Ru, Rh and Ir, derived from measurements, the mean absolute error was 0.33 eV (29% of the mean size) in rev-vdW-DF2, 0.49 (43%) in r²SCAN+rVV10, 0.33 (29%) in optB88-vdW and 0.29 (25%) in RPBE. In rev-vdW-DF2, all of them were too strong. RPBE's error is mostly that of NH₃ and two alkanes, which it binds too weakly or not at all. In rev-vdW-DF2, 7 differences between them of over 0.2 eV (0.61 on average) were 25% off, and 100% had the right sign. So rev-vdW-DF2 missed our pass mark (0.2 eV and 25%, with differences under 50% off and 85% right in sign). Trends between faces are barely tested. No measured case had a halogen, a precursor or a large ligand, or was on Mo or a compound.", "A random 75 early fragments were searched again, about three times as hard and from another seed. In rev-vdW-DF2 that found a state over 0.1 eV lower (3% of a mean formation energy) in 6 of them, by at most 0.8 eV. The larger ones among them had had about 50 to 65 starts on PET-MAD, where later ones have 112."], "first_starts_that_became_something_else_on_PET-MAD": {"BCl* + 2 H*": 14, "BH* + Cl* + H*": 14, "B* + Cl* + 2 H*": 3}, "adsorption_energy_eV": {"reaction": "BH2Cl(g) → BH2Cl*", "rev-vdW-DF2": -2.19, "r²SCAN+rVV10": -2.54, "optB88-vdW": -2.07, "RPBE": -1.29, "range": "1.25 eV, 62% of their mean size (0.47 eV without RPBE)", "signs": "agree"}, "formation_energy_eV": {"reaction": "BH3(g) + HCl(g) → BH2Cl* + H2(g)", "rev-vdW-DF2": -3.15, "r²SCAN+rVV10": -3.49, "optB88-vdW": -3.02, "RPBE": -2.17, "range": "1.32 eV, 45% of their mean size (0.47 eV without RPBE)", "signs": "agree"}, "desorption": {"about": "Whole, by detailed balance with an ideal gas, assuming that every collision sticks with no barrier, on 15 sites a nm². It may react sooner. The adsorbate's atoms vibrate harmonically on a rigid slab, with imaginary modes and those under 50 cm⁻¹ raised to that, which understates the entropy of what is loosely bound.", "°C": [200, 300, 400], "rev-vdW-DF2_zero_point_change_on_adsorbing_eV": -0.01, "free_energy_of_adsorption_at_10_Pa_eV": {"rev-vdW-DF2": [-0.97, -0.72, -0.47], "r²SCAN+rVV10": [-1.32, -1.07, -0.82], "optB88-vdW": [-0.85, -0.59, -0.34], "RPBE": [-0.07, 0.18, 0.43]}, "log10_rate_constant_per_s": {"rev-vdW-DF2": [-6.3, -2.3, 0.5], "r²SCAN+rVV10": [-10.0, -5.4, -2.2], "optB88-vdW": [-5.0, -1.2, 1.4], "RPBE": [3.3, 5.6, 7.2], "range": [13.3, 11.0, 9.4], "range_without_RPBE": [5.0, 4.2, 3.6]}}, "in_rev-vdW-DF2": {"bonded": "B to 2 Rh; H to 1 Rh; Cl to 2 Rh", "bonds_to_the_slab_Å": {"B1–Rh(s)": [2.11, 2.18], "H3–Rh(s)": [1.69], "Cl4–Rh(s)": [2.46, 2.47]}, "own_bonds_Å": {"B1–H2": 1.21, "B1–H3": 1.38, "B1–Cl4": 2.01}, "bader_charge_e": -0.18, "bader_charges_e": {"B1": 1.12, "H2": -0.52, "H3": -0.3, "Cl4": -0.48}, "work_function_eV": {"clean": 5.37, "with_it": 5.27}, "d_band_centre_of_the_bonded_atoms_when_clean_eV": -1.69, "largest_move_of_a_slab_atom_Å": 0.12, "wavenumbers_cm-1": "111 135 185 289 301 423 526 582 842 1260 1659 2496", "structure_Å": "B1 0.00 0.00 1.70; H2 0.48 -0.50 2.69; H3 0.39 1.32 1.81; Cl4 -1.98 0.06 2.04; Rh(s) 0.39 -1.25 0.05; Rh(s) 0.42 1.44 0.12; Rh(s) -2.31 -1.34 0.06; Rh(s) -2.32 1.48 0.05"}, "doubts": ["Some of these results are doubtful; see the notes after them."], "notes_on_the_results": {"doubts": ["In DFT 2 of its 3 starts didn't stay whole, and the lowest of those became BCl* + 2 H*, so this minimum may be a high and short-lived one, whose energy is no guide to how strongly the face binds it."]}, "run_times": ["a search for a fragment's poses with the learned potential PET-MAD (84 atoms): 267 s on 16 vCPUs (Intel Xeon).", "relaxations with a learned potential, and not DFT (84 atoms): 9 s on one shared H100.", "rev-vdW-DF2 relaxation of a slab, 4 runs (80 to 84 atoms): 67 to 268 s each on 16 vCPUs (AMD EPYC, Intel Xeon).", "rev-vdW-DF2 single point on a slab, with a search for lower electronic states, 3 runs (80 to 84 atoms): 26 to 1,199 s each on 16 vCPUs (AMD EPYC, Intel Xeon).", "r²SCAN+rVV10 single point on a slab, with a search for lower electronic states, 2 runs (80 to 84 atoms): 254 to 309 s each on 16 vCPUs (AMD EPYC, Intel Xeon).", "optB88-vdW single point on a slab, with a search for lower electronic states, 2 runs (80 to 84 atoms): 85 to 98 s each on 16 vCPUs (AMD EPYC, Intel Xeon).", "RPBE single point on a slab, with a search for lower electronic states, 2 runs (80 to 84 atoms): 37 to 41 s each on 16 vCPUs (AMD EPYC, Intel Xeon).", "rev-vdW-DF2 force constants of an adsorbate by finite differences in the DFT code (84 atoms): 461 s on 16 vCPUs (AMD EPYC)."]}